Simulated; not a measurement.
{"formula": "Hf3AlB8", "space_group": "P6/mmm", "property": "plasma frequency and Fermi velocity", "method": {"name": "r²SCAN", "program": "The DFT code and BoltzTraP2 26.3.1", "known_error": "In our tests on 28 metals, its plasma frequencies missed the measured ones by 13% in the median and were mostly too high, most of all in the magnets Fe and FeSn, at 1.7 and 2.6 times the measured."}, "notes": ["BoltzTraP2 interpolated the bands from 1014 irreducible k-points. The sums over the Fermi surface are at 300 K, without spin–orbit coupling. The plasma frequency is Drude's, unscreened. All electrons are taken to have one mean free path λ, which isn't calculated. Correlations that make electrons heavier are left out."], "structure": {"cell": {"a": 3.092, "c": 13.857}, "sites": [["Hf", "1a", 0, 0, 0], ["Hf", "2e", 0, 0, 0.2516], ["Al", "1b", 0, 0, 0.5], ["B", "4h", "1/3", "2/3", 0.1263], ["B", "4h", "1/3", "2/3", 0.3835]], "relaxed_in": "r²SCAN", "starting_structure": "a calculated one, made by putting other elements into a structure from the Materials Project or the Crystallography Open Database and relaxing it with the learned potential PET-OMat"}, "values": {"plasma_frequency_eV": 4.05, "rms_fermi_velocity_1e5_m_per_s": 6.94, "resistivity_times_mean_free_path_1e-16_ohm_m2": 22.4, "lowest_plasma_frequency_eV": 3.57, "highest_plasma_frequency_eV": 4.26, "resistivity_times_mean_free_path_along_best_axis_1e-16_ohm_m2": 19.6, "resistivity_times_mean_free_path_along_worst_axis_1e-16_ohm_m2": 31.4}, "ground_state": {"method": "r²SCAN", "program": "dft", "energy_above_hull_meV_per_atom": 50, "magnetic_order": "none"}, "notes_on_the_results": {"notes": ["The plasma frequency is 4.26 eV in the ab plane and 3.57 along c, with a root mean square of 4.05. On their own k-mesh, these sums have 0.12 states per eV and atom at the Fermi level.", "The resistivity times λ is 19.6 × 10⁻¹⁶ Ω m² in the ab plane and 31.4 along c, with a harmonic mean of 22.4."]}, "run_times": {"this_property": ["r²SCAN single point with band energies (12 atoms, 507 k-points, bands at 81 k-points): 13 s on 4 vCPUs (AMD EPYC).", "r²SCAN single point with band energies, 6 runs (12 atoms, 507 k-points): from 8 s (bands at 144 k-points) to 16 s (bands at 1,014 k-points) on 16 vCPUs (AMD EPYC), summing to 67 s.", "BoltzTraP2, band interpolation and Boltzmann transport, 4 runs (12 atoms, 4 bands): from 8 s (81 irreducible k-points) to 17 s (1,014 irreducible k-points) on 4 vCPUs (AMD EPYC), summing to 44 s.", "Together these used 22 vCPU-minutes."]}}